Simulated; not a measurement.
{"material": "amorphous In₂O₃", "defect": "interstitial B", "method": "These results are calculated by density functional theory, in the hybrid HSE06 unless a key names another functional. The film is modelled by 6 periodic cells, with no surface, which were chosen from 8 for a low energy and a wide gap. First the learned potential PET-MAD-S 1.6 quenched them from the melt at about 60 K/ps, with springs to keep hot anions from pairing. r²SCAN then aged each by keeping whichever of over 100 local disturbances lowered it, and r²SCAN+rVV10 relaxed it to zero stress. Plain r²SCAN then relaxed its atoms once more. Each site is a random hollow of a cell. The film only relaxes about the defect, and isn't melted or annealed with it, so an impurity that was there during growth may be bonded otherwise. The search can move the defect by a bond or more, and to another place at each charge. Our plane-wave PAW DFT code relaxed each charge at fixed volume and spin, first in r²SCAN (500 eV) from distorted starts and from the neighbouring charges' structures, and then in HSE06 (450 eV) from the best of those, at the k-point (¼, ¼, ¼), with Γ too for the band edges. Spin–orbit coupling and zero-point motion are left out. Charged cells have Kumagai and Oba's correction, and vertical levels that of Gake et al., both in our own code, with the film's dielectric constants from perturbation theory in r²SCAN, at Γ in one to three of its cells.", "known_error": "In our tests, mostly on vacancies, H and main-group guests in oxides and nitrides, a site's thermodynamic level in HSE06 moved by 0.05 eV in VASP at the same structures (root mean square), by 0.2 in a cell four times as large, and by 0.2 with 60% more starts, which moved a mean of six sites by 0.1. Most hardly moved, and a few by 1 eV or more. Those starts moved HSE06's vertical levels by 0.4 eV, and formation energies in both HSE06 and r²SCAN by 0.2, apart from two sites in Si₃N₄. Where we compared them, HSE06's gaps of such cells lay from about 1.5 eV under measured ones (SiO₂ and AlN) to about 1 over (Nb₂O₅), so whether a level near an edge is in a real film's gap isn't settled.", "check_against_measurements": "In HSE06, eleven vertical levels in amorphous oxides were 0.9 eV from measured absorption, photoemission and detrapping energies (root mean square), which misses our bar of 0.6, though an absorption also has the attraction that these leave out. The error in a change was 1.2 eV, against 2.1 for predicting none. HSE06's thermodynamic levels in two silicate glasses failed against redox potentials in melts: under 80% of pairs were in order, and changes were worse than predicting none. A melt compensates each charge and these cells don't, and the errors follow the defect's charge, by about 1 eV for each unit.", "definitions": "A level is the Fermi level at which two relaxed charges are equal in energy, whatever barrier lies between them. A vertical level keeps the atoms of its first charge, and has no attraction between electron and hole. Each method's edges are its own highest filled and lowest empty levels of the same cell with nothing added. They can be tail states, and they and the film's own traps can lie on the miscoordinated atoms that a fast quench leaves. U is the level at which a charge gains an electron less that at which it loses one. It is given only at sites where every carrier is on or beside the defect, and the spin on the B changes in both steps with no bond between anions made or broken, so its mean needn't be the difference of the mean levels. A carrier counts as spread if under about half of it lies in a sphere of 15 atoms' volume. So small a cell can't hold a shallow, hydrogen-like state. A state with no unpaired electron is spin-restricted. Each method has its own state of each charge, which is the lowest that it found, except that one with a spread carrier has to be 0.7 eV lower to count, and one with a carrier trapped elsewhere 0.5 eV. Charges that weren't tried can be lower, as the film itself can trap further carriers. A bond is any contact within 0.45 Å of the covalent radii's sum that no third atom bridges at over 80°. Formation energies have the Fermi level at the method's own valence edge, and exchange atoms with α-rhombohedral B. They leave out what the glass itself gained, where undoing the defect shows a gain. If the B held all the change, its formal valence would be the charge. An atom's spin or share is that in its Voronoi cell.", "charges_tried": ["+3", "+2", "+1"], "site": "2 of 6", "place_angstrom": [9.84, 0.96, 0.58], "the_host_cells_atoms_by_number_of_bonds_in_r2scan": {"In": {"5": 19, "6": 22, "7": 1}, "O": {"3": 18, "4": 45}}, "structure_before_relaxing_made_from_the_r2scan_host": {"lattice_angstrom": [[11.011, 0.068, -0.165], [0.068, 11.144, -0.133], [-0.165, -0.133, 11.095]], "positions_angstrom": {"In1": [7.03, -0.02, 6.07], "In2": [4.35, 1.04, 2.38], "In3": [1.5, 3.74, 6.11], "In4": [4.07, 0.59, 5.66], "In5": [9.76, 1.9, 5.85], "In6": [2.06, 3.99, 1.46], "In7": [8.96, 6.76, 9.19], "In8": [4.43, 3.68, 4.16], "In9": [1.28, 1.37, 3.25], "In10": [10.32, 9.56, 10.02], "In11": [4.22, 0.92, 9.65], "In12": [7.34, 2.62, 3.41], "In13": [8.69, 1.76, 9.04], "In14": [-0.02, 4.13, 9.11], "In15": [7.25, 8.34, 1.1], "In16": [4.7, 8.83, 3.57], "In17": [3.18, 4.11, 9.5], "In18": [10.09, 4.4, 3.82], "In19": [7.63, 0.73, 0.72], "In20": [4.25, 5.98, 6.35], "In21": [1.49, 9.85, 4.96], "In22": [9.9, 9.94, 6.85], "In23": [6.92, 6.03, 3.45], "In24": [5.56, 6.45, 9.33], "In25": [1.92, 6.56, 4.07], "In26": [0.68, 6.75, 7.15], "In27": [6.13, 3.58, 0.26], "In28": [6.62, 7.95, 6.31], "In29": [1.81, 6.92, 10.54], "In30": [9.26, 10.92, 3.19], "In31": [5.74, 3.12, 7.5], "In32": [9.79, 3.22, 0.81], "In33": [9.64, 7.81, 4.27], "In34": [10.13, 6.5, 1.19], "In35": [7.06, 9.64, 9.37], "In36": [8.12, 4.97, 6.66], "In37": [1.24, 9.05, 1.87], "In38": [1.43, 0.95, 7.62], "In39": [1.14, 0.89, 10.77], "In40": [4.53, 5.98, 1.22], "In41": [3.15, 8.77, 7.74], "In42": [4.33, 9.76, 0.11], "O43": [5.11, 10.19, 2.05], "O44": [9.52, 5.24, 10.54], "O45": [8.65, 11.01, 9.92], "O46": [2.85, 0.16, 3.95], "O47": [2.54, 7.28, 6.13], "O48": [4.61, 4.86, 8.09], "O49": [2.59, 8.57, 3.64], "O50": [8.52, 7.2, 2.42], "O51": [8.08, 10.14, 1.71], "O52": [0.18, 7.49, 3.02], "O53": [2.35, 1.99, 9.32], "O54": [7.79, 3.33, 7.94], "O55": [5.53, 1.05, 7.16], "O56": [5.88, -0.08, 10.57], "O57": [8.72, 9.61, 4.87], "O58": [3.71, 6.19, 10.29], "O59": [3.35, 0.65, 0.51], "O60": [6.16, 1.99, 1.69], "O61": [5.39, 7.1, 4.83], "O62": [9.91, 8.45, 8.28], "O63": [7.83, 2.53, 10.87], "O64": [9.98, 5.62, 7.68], "O65": [8.27, 4.38, 2.69], "O66": [6.4, 5.63, 0.02], "O67": [8.12, 6.62, 5.2], "O68": [0.27, 2.66, 4.56], "O69": [1.69, 4.87, 7.91], "O70": [3.0, 2.7, 2.93], "O71": [0.55, 10.55, 0.57], "O72": [0.06, 2.7, 7.42], "O73": [5.48, 9.96, 5.2], "O74": [7.41, 9.51, 7.35], "O75": [1.59, 7.82, 8.71], "O76": [5.72, 7.46, 2.23], "O77": [2.99, 4.85, 5.04], "O78": [5.36, 1.8, 4.26], "O79": [8.74, 3.63, 5.21], "O80": [0.32, 10.54, 3.27], "O81": [2.81, 2.13, 6.41], "O82": [2.68, 5.85, 2.25], "O83": [4.92, 7.66, 7.63], "O84": [0.08, 0.13, 6.09], "O85": [0.31, 5.56, 5.18], "O86": [8.73, 0.65, 7.25], "O87": [5.87, 4.4, 5.75], "O88": [5.76, 8.32, 10.48], "O89": [10.94, 4.69, 1.92], "O90": [8.12, 1.07, 4.62], "O91": [10.43, 2.46, 10.0], "O92": [9.04, 1.66, 2.17], "O93": [0.21, 7.83, 0.25], "O94": [3.97, 3.93, 0.47], "O95": [3.68, 10.12, 9.2], "O96": [0.08, 8.41, 5.86], "O97": [0.82, 2.22, 1.38], "O98": [8.41, 8.28, 10.51], "O99": [1.36, 4.76, 10.62], "O100": [7.26, 6.47, 7.96], "O101": [0.39, 10.95, 8.88], "O102": [2.91, 8.42, 0.78], "O103": [5.14, 2.74, 9.5], "O104": [5.55, 4.65, 2.72], "O105": [2.72, 10.44, 6.56], "B106": [9.84, 0.96, 0.58]}}, "gap_in_hse06_ev": 2.09, "gap_in_r2scan_ev": 1.08, "levels": [{"charges": "+3/+2", "above_valence_edge_in_hse06_ev": null, "below_conduction_edge_in_hse06_ev": null, "notes_on_hse06": ["Here there is no value, as a carrier is spread over the cell at charge +2."]}, {"charges": "+2/+1", "above_valence_edge_in_hse06_ev": null, "below_conduction_edge_in_hse06_ev": null, "notes_on_hse06": ["Here there is no value, as a carrier is spread over the cell at charge +2 and +1."]}], "states_in_hse06": [{"charge": "+3", "unpaired_electrons": 0, "lowest_of_the_charges_tried_at_fermi_levels": "throughout the gap", "formation_energy_in_r2scan_ev": -8.03, "correction_included_in_hse06_ev": 0.86, "bonds_of_the_added_B": "O at 1.37, O at 1.38, O at 1.39 Å", "other_minima": [{"uncorrected_energy_over_this_in_hse06_ev": 0.23, "unpaired_electrons": 0}], "unpaired_electrons_tried_in_either_method": [0], "starts": {"HSE06": 2, "r²SCAN": 9}, "largest_force_ev_per_angstrom": 0.032, "relaxed_positions_of_atoms_that_moved_over_0.15_angstrom": {"In1": [6.91, 0.08, 6.07], "In7": [8.97, 6.61, 9.32], "In10": [11.17, 9.26, 9.66], "In11": [4.49, 0.82, 9.32], "In12": [7.18, 2.72, 3.53], "In15": [7.24, 8.12, 1.24], "In17": [3.34, 3.99, 9.6], "In18": [10.06, 4.34, 3.66], "In19": [7.46, 0.6, 0.79], "In21": [1.35, 9.77, 5.02], "In22": [9.62, 9.86, 6.75], "In23": [6.71, 6.17, 3.8], "In27": [6.27, 3.5, 0.23], "In28": [6.54, 7.96, 6.48], "In29": [1.96, 6.83, 10.69], "In30": [9.22, 10.69, 3.21], "In32": [9.9, 3.29, 0.65], "In33": [9.65, 7.59, 4.36], "In35": [7.57, 9.46, 9.46], "In39": [1.44, 1.02, 10.71], "In40": [4.7, 5.82, 1.3], "In42": [4.48, 9.76, 0.02], "O44": [9.69, 5.07, 10.54], "O45": [9.11, 10.91, 10.3], "O46": [2.88, 0.16, 3.79], "O50": [8.48, 6.82, 2.67], "O51": [7.93, 9.99, 1.77], "O53": [2.54, 2.0, 9.15], "O55": [5.4, 1.15, 7.17], "O56": [6.24, -0.12, 10.22], "O57": [8.7, 9.46, 4.82], "O58": [3.85, 6.24, 10.46], "O59": [3.55, 0.68, 0.36], "O61": [5.29, 7.24, 4.96], "O62": [9.5, 8.7, 8.56], "O63": [7.89, 2.35, 10.85], "O65": [8.68, 3.54, 2.35], "O67": [8.01, 6.67, 5.42], "O71": [0.33, 10.59, 0.49], "O79": [8.62, 3.71, 5.1], "O81": [2.68, 2.11, 6.2], "O84": [-0.06, 0.05, 6.17], "O85": [0.13, 5.66, 5.05], "O87": [5.67, 4.47, 5.79], "O88": [6.01, 8.35, 10.49], "O89": [11.07, 4.81, 1.88], "O92": [9.55, 0.82, 1.5], "O93": [0.37, 7.79, 0.25], "O94": [4.11, 3.89, 0.58], "O95": [3.83, 10.07, 9.13], "O96": [-0.03, 8.36, 6.02], "O98": [8.59, 7.75, 10.98], "O99": [1.54, 4.67, 10.55], "O101": [0.83, 10.95, 8.99], "O102": [2.77, 8.76, 0.57], "O104": [5.85, 4.51, 2.97], "B106": [10.01, 0.07, 0.46]}}, {"charge": "+2", "unpaired_electrons": 1, "carriers": "some spread over the cell", "bonds_of_the_added_B": "O at 1.37, O at 1.38, O at 1.39 Å", "atoms_with_most_spin": [{"atom": "In35", "spin": 0.02, "from_the_added_atom_angstrom": 3.5, "bonds": "O at 2.11, O at 2.14, O at 2.18, O at 2.28, O at 2.28, O at 2.46 Å"}], "unpaired_electrons_tried_in_either_method": [1], "starts": {"HSE06": 2, "r²SCAN": 12}, "largest_force_ev_per_angstrom": 0.035, "relaxed_positions_of_atoms_that_moved_over_0.15_angstrom": {"In7": [8.98, 6.61, 9.31], "In10": [11.18, 9.26, 9.65], "In11": [4.5, 0.82, 9.31], "In12": [7.18, 2.72, 3.53], "In15": [7.24, 8.12, 1.24], "In17": [3.34, 3.99, 9.59], "In18": [10.07, 4.34, 3.66], "In19": [7.46, 0.6, 0.79], "In21": [1.36, 9.77, 5.02], "In22": [9.63, 9.86, 6.75], "In23": [6.71, 6.16, 3.8], "In27": [6.27, 3.5, 0.23], "In28": [6.55, 7.96, 6.48], "In29": [1.96, 6.82, 10.7], "In30": [9.22, 10.69, 3.2], "In32": [9.9, 3.29, 0.65], "In33": [9.65, 7.59, 4.36], "In35": [7.57, 9.44, 9.47], "In39": [1.44, 1.02, 10.71], "In40": [4.7, 5.82, 1.3], "In42": [4.48, 9.76, 0.02], "O44": [9.68, 5.07, 10.54], "O45": [9.11, 10.91, 10.29], "O46": [2.88, 0.16, 3.8], "O50": [8.47, 6.82, 2.66], "O51": [7.93, 9.99, 1.77], "O53": [2.54, 2.0, 9.14], "O55": [5.4, 1.15, 7.18], "O56": [6.24, -0.12, 10.22], "O57": [8.69, 9.46, 4.82], "O58": [3.84, 6.23, 10.45], "O59": [3.55, 0.68, 0.36], "O61": [5.29, 7.23, 4.96], "O62": [9.52, 8.69, 8.55], "O63": [7.89, 2.35, 10.85], "O65": [8.68, 3.54, 2.34], "O67": [8.02, 6.67, 5.41], "O71": [0.33, 10.59, 0.48], "O79": [8.62, 3.71, 5.1], "O81": [2.69, 2.11, 6.19], "O82": [2.75, 5.94, 2.14], "O84": [-0.05, 0.05, 6.17], "O85": [0.15, 5.65, 5.06], "O87": [5.68, 4.46, 5.78], "O88": [5.99, 8.34, 10.5], "O89": [11.07, 4.81, 1.88], "O92": [9.55, 0.83, 1.49], "O93": [0.36, 7.78, 0.24], "O94": [4.11, 3.88, 0.57], "O95": [3.83, 10.07, 9.13], "O96": [-0.02, 8.37, 6.02], "O98": [8.58, 7.77, 10.96], "O99": [1.53, 4.66, 10.55], "O101": [0.84, 10.95, 8.98], "O102": [2.76, 8.76, 0.57], "O104": [5.84, 4.5, 2.96], "B106": [10.01, 0.07, 0.45]}}, {"charge": "+1", "unpaired_electrons": 0, "carriers": "some spread over the cell", "bonds_of_the_added_B": "O at 1.37, O at 1.38, O at 1.39 Å", "unpaired_electrons_tried_in_either_method": [0, 2], "starts": {"HSE06": 1, "r²SCAN": 26}, "largest_force_ev_per_angstrom": 0.015, "relaxed_positions_of_atoms_that_moved_over_0.15_angstrom": {"In7": [8.99, 6.62, 9.31], "In10": [11.2, 9.26, 9.64], "In11": [4.51, 0.82, 9.3], "In12": [7.18, 2.72, 3.53], "In15": [7.23, 8.12, 1.25], "In17": [3.34, 4.0, 9.58], "In18": [10.07, 4.35, 3.66], "In19": [7.45, 0.6, 0.8], "In21": [1.37, 9.77, 5.02], "In22": [9.64, 9.86, 6.75], "In23": [6.71, 6.15, 3.8], "In27": [6.27, 3.5, 0.22], "In28": [6.56, 7.97, 6.48], "In29": [1.96, 6.81, 10.71], "In30": [9.22, 10.69, 3.21], "In32": [9.9, 3.29, 0.65], "In33": [9.65, 7.6, 4.36], "In35": [7.57, 9.44, 9.48], "In36": [8.26, 5.01, 6.71], "In39": [1.45, 1.02, 10.7], "In40": [4.7, 5.82, 1.3], "In42": [4.48, 9.76, 0.02], "O44": [9.68, 5.07, 10.54], "O45": [9.11, 10.92, 10.28], "O50": [8.47, 6.83, 2.65], "O51": [7.93, 10.0, 1.78], "O53": [2.55, 2.0, 9.14], "O55": [5.4, 1.14, 7.18], "O56": [6.24, -0.13, 10.22], "O57": [8.69, 9.46, 4.83], "O58": [3.84, 6.22, 10.44], "O59": [3.55, 0.68, 0.37], "O61": [5.29, 7.23, 4.96], "O62": [9.53, 8.69, 8.54], "O63": [7.89, 2.35, 10.85], "O65": [8.68, 3.54, 2.34], "O67": [8.02, 6.67, 5.41], "O71": [0.33, 10.59, 0.48], "O76": [5.63, 7.4, 2.35], "O79": [8.62, 3.7, 5.1], "O81": [2.7, 2.12, 6.19], "O82": [2.74, 5.95, 2.11], "O84": [-0.04, 0.06, 6.16], "O85": [0.16, 5.64, 5.06], "O87": [5.69, 4.45, 5.78], "O88": [5.98, 8.34, 10.5], "O89": [11.08, 4.81, 1.88], "O90": [8.16, 1.03, 4.48], "O91": [10.52, 2.4, 9.89], "O92": [9.55, 0.83, 1.48], "O93": [0.35, 7.78, 0.24], "O94": [4.11, 3.88, 0.56], "O95": [3.82, 10.07, 9.13], "O96": [-0.02, 8.37, 6.02], "O98": [8.57, 7.78, 10.95], "O99": [1.53, 4.66, 10.55], "O101": [0.84, 10.95, 8.98], "O102": [2.75, 8.77, 0.56], "O104": [5.83, 4.5, 2.95], "B106": [10.01, 0.07, 0.44]}}]}